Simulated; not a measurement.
{"formula": "ScN", "space_group": "Fm-3m", "property": "lattice thermal conductivity", "of": {"temperature_K": 300}, "method": {"name": "the phonons' Boltzmann equation with three-phonon, four-phonon and isotope scattering, and wave-like tunnelling between branches, on forces from r²SCAN", "program": "The DFT code, phono3py 4.13 and FourPhonon 1.3, with our own scripts for the force constants", "known_error": "In our test of r²SCAN near 300 K on 44 crystals that are bonded in three dimensions, it lay typically 13% above single crystals' measured values and 50% above polycrystals', and one in ten was off by a factor of 2."}, "notes": ["The conductivity is a mean over directions, for the perfect lattice as it is at 0 K, whether or not that survives to this temperature.", "The force constants were fitted to the forces in 72 randomly displaced supercells, with Born charges found by perturbation theory with r²SCAN.", "The strongest bonds set the cubic forces' share, which says little of a loosely held atom.", "The carriers' medians are weighted by the heat that each mode carries, and that of the free path needn't be the product of the other two. These medians follow whichever modes still carry the heat, so more scattering can raise them.", "Branches are counted from the lowest at each wavevector.", "The phonons' mesh has 9,261 wavevectors, and a listed mode's share of the heat is that of all its equivalent wavevectors together. The modes nearest Γ also stand for the longer waves that the mesh misses, so their shares, and those of the lowest frequencies, depend on the mesh.", "The grains' walls are taken to scatter every phonon.", "Wavevectors q are in the reciprocal axes of the conventional cell."], "caution": "The crystal's structure or ground state is in some doubt; see the notes after the results.", "values": {"conductivity_W_per_m_K": 39, "isotopically_pure_conductivity_W_per_m_K": 39, "conductivity_in_100_nm_grains_W_per_m_K": 23, "lattice_thermal_diffusivity_mm2_per_s": 14, "isochoric_heat_capacity_MJ_per_m3_K": 2.75, "heat_carriers": {"median_free_path_nm": 43, "median_speed_km_per_s": 5.8, "median_lifetime_ps": 5.9, "percent_of_heat_capacity_that_carries_half_the_heat": 2.1}, "frequency_below_which_heat_is_carried_cm-1": {"50%": 171, "90%": 376}, "percent_of_heat_by_frequency_cm-1": {"0 to 50": 8, "50 to 100": 25, "100 to 150": 12, "150 to 200": 10, "200 to 250": 10, "250 to 300": 13, "300 to 350": 8, "350 to 400": 7, "400 to 450": 4, "over 450": 3}, "percent_of_heat_by_branch": {"1": 16, "2": 34, "3": 40, "4": 3, "5": 5, "6": 1}, "modes_that_carry_the_most_heat": [{"branch": 3, "at": "q = (1/21, 1/21, 1/21)", "equivalent_wavevectors": 8, "frequency_cm-1": 62, "speed_km_per_s": 10, "lifetime_ps": 120, "percent_of_heat": 8.8}, {"branch": 1, "at": "q = (2/21, 0, 0)", "equivalent_wavevectors": 6, "frequency_cm-1": 45, "speed_km_per_s": 6.2, "lifetime_ps": 140, "percent_of_heat": 2.7}, {"branch": 2, "at": "q = (2/21, 0, 0)", "equivalent_wavevectors": 6, "frequency_cm-1": 45, "speed_km_per_s": 6.2, "lifetime_ps": 140, "percent_of_heat": 2.7}, {"branch": 2, "at": "q = (2/21, 2/21, 0)", "equivalent_wavevectors": 12, "frequency_cm-1": 63, "speed_km_per_s": 6.2, "lifetime_ps": 75, "percent_of_heat": 2.5}, {"branch": 3, "at": "q = (2/21, 2/21, 0)", "equivalent_wavevectors": 12, "frequency_cm-1": 100, "speed_km_per_s": 9.8, "lifetime_ps": 29, "percent_of_heat": 2.3}, {"branch": 2, "at": "q = (1/7, 1/21, 1/21)", "equivalent_wavevectors": 24, "frequency_cm-1": 72, "speed_km_per_s": 5.9, "lifetime_ps": 42, "percent_of_heat": 2.2}, {"branch": 3, "at": "q = (1/7, 1/21, 1/21)", "equivalent_wavevectors": 24, "frequency_cm-1": 115, "speed_km_per_s": 9.6, "lifetime_ps": 15, "percent_of_heat": 2.1}, {"branch": 3, "at": "q = (2/21, 0, 0)", "equivalent_wavevectors": 6, "frequency_cm-1": 68, "speed_km_per_s": 9.5, "lifetime_ps": 39, "percent_of_heat": 1.8}], "heat_capacity_weighted_anharmonic_linewidth_percent_of_frequency": 1.3, "cubic_forces_at_classical_thermal_displacements_percent_of_harmonic": 10, "four_phonon_percent_of_heat_carrying_phonons_scattering": 5, "tunnelling_percent_of_conductivity": 0}, "measured": ["Measured: thermal conductivity 27.9 W/(m K) (cubic)."], "structure": {"cell": {"a": 4.498}, "sites": [["Sc", "4a", 0, 0, 0], ["N", "4b", 0.5, 0.5, 0.5]], "relaxed_in": "r²SCAN", "starting_structure": "a measured one from the Crystallography Open Database"}, "ground_state": {"method": "r²SCAN", "program": "dft", "energy_above_hull_meV_per_atom": 0, "magnetic_order": "none"}, "notes_on_the_results": {"notes": ["The conductivity would be 6% higher without four-phonon scattering, and 2% lower in the relaxation-time approximation.", "Our own correction for the longest sound waves, which phono3py's mesh samples poorly, gives 9% of the conductivity.", "A separate calculation of its harmonic spectrum, by frozen waves, found no imaginary mode at its own wavevectors.", "The remaining notes are on the crystal's structure and ground state.", "In r²SCAN, a gap as narrow as this crystal's is often half the real one, or less."]}, "run_times": {"this_property": ["Drawing of randomly displaced supercells: 1 s on 4 vCPUs (AMD EPYC).", "r²SCAN single point, 72 runs: from 10 s (18 atoms, 24 k-points) to 43 s (32 atoms, 18 k-points) on 4 vCPUs, summing to 28 min.", "r²SCAN single point, 4 runs (30 atoms): from 10 s (60 k-points) to 21 s (48 k-points) on 16 vCPUs (AMD EPYC), summing to 59 s.", "r²SCAN DFPT permittivity and Born charges with their ground state (2 atoms, 10×10×10 k-mesh, 10×10×10 k-mesh for the field's response in a reduced basis): 16 s on 4 vCPUs (Intel Xeon).", "phono3py and FourPhonon, phonon Boltzmann transport with three-phonon scattering and randomly sampled four-phonon processes, after a fit of force constants to given forces (2 atoms, 9,261 three-phonon q-points): 1.7 min on 16 vCPUs (AMD EPYC).", "Together these used 2.6 vCPU-hours."]}}